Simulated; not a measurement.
{"formula": "LiBeP", "space_group": "P4/nmm", "property": "shifts of the vibrations at Γ with pressure", "method": {"name": "harmonic modes at Γ, from force constants by perturbation theory in r²SCAN, in cells with 2% less and more volume, with the shape and atoms relaxed", "program": "The DFT code, with our own scripts for the modes and their slopes", "known_error": "In our tests on 14 insulators without moments, half of 62 measured slopes, all under 10 cm⁻¹ per GPa, were met within 0.4, and nine in ten within 1.1."}, "notes": ["A Grüneisen parameter is −d ln ν/d ln V, and a slope is that times the frequency over the bulk modulus, both at zero pressure and 0 K.", "Polar modes are taken at their transverse frequencies.", "In our tests, two codes' Grüneisen parameters differed by up to 0.15 for lines above 170 cm⁻¹, and mostly by up to 0.4 for those from 90 to 150, and none under 90 was compared.", "The remaining notes are on the crystal's structure and ground state.", "The gap in r²SCAN is typically 20 to 30% too narrow, by our tests."], "values": {"highest_mode_slope_cm-1_per_GPa": 6.5, "highest_mode_gruneisen_parameter": 0.65, "least_gruneisen_parameter_of_modes_from_50_cm-1": 0.42, "modes": [{"frequency_cm-1": 206, "symmetry": "Eg", "allowed_in": "Raman", "gruneisen_parameter": 0.42, "slope_cm-1_per_GPa": 1.4, "kinetic_energy_and_motion": "P 64%, Li 32%"}, {"frequency_cm-1": 228, "symmetry": "Eu", "allowed_in": "infrared", "gruneisen_parameter": 2.63, "slope_cm-1_per_GPa": 9.4, "kinetic_energy_and_motion": "Li 85%"}, {"frequency_cm-1": 281, "symmetry": "Eg", "allowed_in": "Raman", "gruneisen_parameter": 1.76, "slope_cm-1_per_GPa": 7.8, "kinetic_energy_and_motion": "Li 68%, P 27%"}, {"frequency_cm-1": 322, "symmetry": "A2u", "allowed_in": "infrared", "gruneisen_parameter": 2.65, "slope_cm-1_per_GPa": 13.4, "kinetic_energy_and_motion": "Li 82%, P 18%"}, {"frequency_cm-1": 332, "symmetry": "A1g", "allowed_in": "Raman", "gruneisen_parameter": 0.88, "slope_cm-1_per_GPa": 4.6, "kinetic_energy_and_motion": "P 53%, Li 47%"}, {"frequency_cm-1": 372, "symmetry": "A1g", "allowed_in": "Raman", "gruneisen_parameter": 1.88, "slope_cm-1_per_GPa": 10.9, "kinetic_energy_and_motion": "Li 53%, P 47%"}, {"frequency_cm-1": 430, "symmetry": "Eu", "allowed_in": "infrared", "gruneisen_parameter": 1.19, "slope_cm-1_per_GPa": 8.0, "kinetic_energy_and_motion": "Be 75%, P 25%; stretches Be–P"}, {"frequency_cm-1": 449, "symmetry": "B1g", "allowed_in": "Raman", "gruneisen_parameter": 0.98, "slope_cm-1_per_GPa": 6.9, "kinetic_energy_and_motion": "Be 100%; stretches Be–P"}, {"frequency_cm-1": 481, "symmetry": "Eg", "allowed_in": "Raman", "gruneisen_parameter": 1.21, "slope_cm-1_per_GPa": 9.1, "kinetic_energy_and_motion": "Be 90%; stretches Be–P"}, {"frequency_cm-1": 632, "symmetry": "A2u", "allowed_in": "infrared", "gruneisen_parameter": 0.65, "slope_cm-1_per_GPa": 6.5, "kinetic_energy_and_motion": "Be 81%, P 16%; stretches Be–P"}], "bulk_modulus_GPa": 64, "percent_change_of_axes_for_1_percent_of_volume": {"a": 0.29, "c": 0.42}}, "structure": {"origin_choice": 2, "cell": {"a": 3.608, "c": 6.003}, "sites": [["Li", "2c", 0.25, 0.25, 0.3535], ["Be", "2a", 0.75, 0.25, 0], ["P", "2c", 0.25, 0.25, 0.783]], "relaxed_in": "r²SCAN", "starting_structure": "a measured one from the Crystallography Open Database"}, "ground_state": {"method": "r²SCAN", "program": "dft", "energy_above_hull_meV_per_atom": 0, "magnetic_order": "none"}, "notes_on_the_results": {"notes": ["A separate calculation of its harmonic spectrum, by frozen waves, found no imaginary mode at its own wavevectors."]}, "run_times": {"this_property": ["r²SCAN relaxation in a fixed cell, 5 runs (6 atoms, 486 k-points): from 7 s (1 step) to 11 s (3 steps) on 4 vCPUs (AMD EPYC), summing to 42 s.", "r²SCAN DFPT Γ-point phonons with their ground state, 3 runs (6 atoms, 192 k-points): 17 to 18 s each on 4 vCPUs (Intel Xeon), summing to 53 s.", "Together these used 6.3 vCPU-minutes."]}}